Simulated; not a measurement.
{"material": "amorphous Hf₀.₇Ga₀.₃O₁.₈₅ on Si₃Ge", "family": "amorphous insulators on silicon, germanium and other cubic channels", "design": {"channel": "Si3Ge", "host": "Hf", "guest": "Ga", "share": 0.3, "nitrogen": 0}, "what": "one cell of amorphous Hf₀.₇Ga₀.₃O₁.₈₅", "formula": "Ga12Hf28O74", "method": "Quenched from the melt with the learned potential PET-MAD, which also gave the vibrations, and relaxed with its cell in r²SCAN (our DFT code). The gap with vibrations is from one snapshot, so its difference from the gap at rest is noisy. A gap is at Γ. It passes over one filled level for every 20 anions, and up to as many empty ones that are spread over fewer than ten atoms. The optical permittivity is from r²SCAN in VASP.", "check_against_measurements": {"summary": "This method failed its check, against internal photoemission from one group on 12 channels and photoemission from seven groups on silicon. Between channels, a change in the insulator's conduction edge over the channel's valence edge was 0.68 eV off (root mean square), where 0.5 was allowed and predicting no change gives 0.70. A change of insulator was 0.69 eV off for electrons, against 0.64, and 0.87 for holes, against 0.92. Without silica, both were about twice as far off as predicting no change. Against internal photoemission, the conduction edges of insulators other than silica lay 0.5 eV too low on silicon, on average, and 0.5 eV too high on germanium. Barriers for holes were 0.7 eV too high on average, and Al₂O₃'s and HfO₂'s on silicon 0.9 to 2.3 eV too high. Nine of the alloy channels weren't compared, SiGe among them. The channel's gap, which the barrier for electrons subtracts, is unchecked, as are the density, the permittivity and the bonds.", "properties": {}}, "caveats": ["By our own rule, a cell is partly crystallised if its cations' strongest Bragg peak is over half a perfect crystal's. Glassy ones have 0.15 to 0.4 of it, and some lie between.", "The hybrid's gaps of these glasses can miss those of real films by about 2 eV either way. Silica's is 9.9 eV against a measured 8.9 (Afanas'ev and Stesmans, 2000)."], "quench_ps": 14.7, "partly_crystallised": false, "density_g_cm3": 7.878, "optical_permittivity_zz": 3.953, "gap_ev": {"r2scan": 4.337, "hse06": 5.438, "dielectric_dependent_pbe0": 6.215, "dielectric_dependent_pbe0_with_vibrations": 5.965}, "cations": {"Ga": {"anions_around": 4.5, "median_bond_angstrom": 1.881}, "Hf": {"anions_around": 6.321, "median_bond_angstrom": 2.109}}, "largest_force_left_ev_angstrom": 0.024, "structure_from_learned_potential": {"lattice_angstrom": [[11.393, 0.0, 0.0], [0.0, 11.393, 0.0], [0.0, 0.0, 11.393]], "sites_fractional": [["O", 0.2177, 0.6281, 0.7235], ["O", 0.1798, 0.5599, 0.4175], ["O", 0.9836, 0.557, 0.2394], ["O", 0.6157, 0.1465, 0.4146], ["Hf", 0.4456, 0.1019, 0.4601], ["Hf", 0.112, 0.1428, 0.4728], ["Ga", 0.9982, 0.1588, 0.2143], ["Hf", 0.8634, 0.3565, 0.5605], ["O", 0.2349, 0.8002, 0.5062], ["O", 0.1308, 0.1196, 0.6496], ["O", 0.4187, 0.1007, 0.8977], ["Hf", 0.8652, 0.425, 0.2845], ["O", 0.2114, 0.2405, 0.3488], ["O", 0.0555, 0.8095, 0.2262], ["O", 0.0483, 0.8828, 0.9796], ["Hf", 0.6238, 0.8875, 0.0356], ["Ga", 0.9424, 0.7096, 0.2891], ["O", 0.4033, 0.0806, 0.2751], ["O", 0.5929, 0.679, 0.3458], ["Ga", 0.7036, 0.8137, 0.3369], ["O", 0.8348, 0.332, 0.1358], ["Hf", 0.7792, 0.6441, 0.9409], ["O", 0.5069, 0.9973, 0.6082], ["Hf", 0.5057, 0.1617, 0.0542], ["O", 0.1932, 0.9983, 0.8316], ["O", 0.3238, 0.8552, 0.707], ["Hf", 0.2537, 0.1455, 0.206], ["O", 0.7636, 0.7357, 0.4878], ["O", 0.4723, 0.9162, 0.4043], ["O", 0.0013, 0.3067, 0.2837], ["O", 0.618, 0.2327, 0.1823], ["O", 0.1257, 0.2142, 0.0961], ["O", 0.6499, 0.0976, 0.7829], ["Hf", 0.1308, 0.2857, 0.714], ["O", 0.1465, 0.4317, 0.8071], ["O", 0.369, 0.2555, 0.124], ["O", 0.4613, 0.2185, 0.6028], ["O", 0.2893, 0.4258, 0.9779], ["O", 0.2211, 0.0142, 0.0672], ["Hf", 0.6768, 0.4491, 0.7481], ["Hf", 0.2605, 0.6213, 0.5507], ["Hf", 0.7867, 0.1078, 0.4349], ["O", 0.4882, 0.4912, 0.1724], ["Hf", 0.1366, 0.876, 0.3747], ["O", 0.4279, 0.6623, 0.5238], ["O", 0.3129, 0.2837, 0.7715], ["O", 0.8191, 0.2403, 0.9322], ["O", 0.7703, 0.5448, 0.0828], ["Hf", 0.6197, 0.6299, 0.5146], ["O", 0.4038, 0.6253, 0.8465], ["Hf", 0.171, 0.9486, 0.66], ["Hf", 0.0729, 0.0672, 0.9615], ["Hf", 0.929, 0.8479, 0.8477], ["O", 0.4551, 0.966, 0.0722], ["O", 0.0939, 0.2197, 0.8769], ["O", 0.6621, 0.0589, 0.0299], ["O", 0.7486, 0.5112, 0.602], ["Hf", 0.4237, 0.8425, 0.5534], ["Ga", 0.3265, 0.9773, 0.9362], ["O", 0.5549, 0.2741, 0.9357], ["Hf", 0.4833, 0.2181, 0.7818], ["Hf", 0.8848, 0.859, 0.5522], ["O", 0.7272, 0.2933, 0.6769], ["Ga", 0.8673, 0.3926, 0.9892], ["O", 0.2101, 0.4432, 0.2079], ["O", 0.7974, 0.9339, 0.4012], ["O", 0.5779, 0.7802, 0.6205], ["Hf", 0.1743, 0.8221, 0.0927], ["O", 0.9953, 0.7655, 0.4329], ["O", 0.1294, 0.3187, 0.5353], ["O", 0.3019, 0.8173, 0.9534], ["Hf", 0.6449, 0.936, 0.7054], ["Ga", 0.2868, 0.7377, 0.8162], ["O", 0.6946, 0.4691, 0.289], ["O", 0.5605, 0.8648, 0.8583], ["Ga", 0.3527, 0.4213, 0.1276], ["O", 0.1727, 0.6555, 0.0628], ["O", 0.7989, 0.8372, 0.714], ["O", 0.4339, 0.2856, 0.396], ["O", 0.8054, 0.4708, 0.8659], ["Hf", 0.6273, 0.5962, 0.187], ["Ga", 0.4389, 0.3692, 0.5441], ["Hf", 0.7782, 0.1676, 0.101], ["Ga", 0.5351, 0.7047, 0.8734], ["Ga", 0.1463, 0.3417, 0.9696], ["Hf", 0.126, 0.4023, 0.3744], ["O", 0.9361, 0.1895, 0.4911], ["O", 0.5601, 0.4552, 0.4813], ["O", 0.7932, 0.7226, 0.2354], ["O", 0.9344, 0.679, 0.8847], ["Ga", 0.4371, 0.9211, 0.2416], ["O", 0.5042, 0.4085, 0.7497], ["O", 0.2716, 0.0312, 0.4971], ["Hf", 0.8201, 0.1622, 0.7732], ["O", 0.279, 0.8588, 0.2452], ["O", 0.0449, 0.969, 0.5026], ["O", 0.0276, 0.8493, 0.6927], ["O", 0.7674, 0.3089, 0.4137], ["O", 0.9383, 0.0874, 0.0786], ["Ga", 0.1001, 0.5342, 0.1252], ["O", 0.9528, 0.4536, 0.4442], ["O", 0.655, 0.6215, 0.8099], ["O", 0.9292, 0.0364, 0.8401], ["O", 0.79, 0.03, 0.6073], ["Hf", 0.3197, 0.4664, 0.7946], ["O", 0.595, 0.6994, 0.0313], ["O", 0.023, 0.4351, 0.0206], ["Hf", 0.598, 0.3202, 0.3409], ["O", 0.6033, 0.875, 0.2145], ["O", 0.3215, 0.459, 0.6069], ["O", 0.1045, 0.0544, 0.2963], ["O", 0.8388, 0.1271, 0.2655], ["O", 0.7793, 0.8312, 0.9627], ["O", 0.9458, 0.2869, 0.7034]]}, "structure_after_r2scan": {"lattice_angstrom": [[11.274, 0.027, 0.022], [0.027, 11.512, -0.071], [0.022, -0.071, 11.399]], "sites_fractional": [["O", 0.2137, 0.6302, 0.7239], ["O", 0.1827, 0.5561, 0.421], ["O", 0.984, 0.5555, 0.2444], ["O", 0.6161, 0.1465, 0.4134], ["Hf", 0.4455, 0.1027, 0.4605], ["Hf", 0.11, 0.1422, 0.474], ["Ga", 0.9979, 0.1595, 0.2149], ["Hf", 0.8647, 0.3533, 0.5626], ["O", 0.2369, 0.7996, 0.503], ["O", 0.1315, 0.1189, 0.6499], ["O", 0.4171, 0.1013, 0.8953], ["Hf", 0.8664, 0.4238, 0.2912], ["O", 0.2137, 0.2387, 0.3527], ["O", 0.0531, 0.8122, 0.2257], ["O", 0.048, 0.884, 0.9791], ["Hf", 0.6257, 0.8878, 0.0337], ["Ga", 0.9434, 0.709, 0.2898], ["O", 0.4045, 0.0804, 0.274], ["O", 0.5922, 0.678, 0.3449], ["Ga", 0.7028, 0.8113, 0.3348], ["O", 0.8382, 0.3315, 0.1416], ["Hf", 0.7804, 0.6445, 0.9352], ["O", 0.5038, 0.9985, 0.6078], ["Hf", 0.5057, 0.1595, 0.0532], ["O", 0.1935, 0.9967, 0.8311], ["O", 0.3243, 0.854, 0.7048], ["Hf", 0.2539, 0.1473, 0.207], ["O", 0.7661, 0.734, 0.485], ["O", 0.4752, 0.918, 0.4019], ["O", 0.0023, 0.3042, 0.2901], ["O", 0.6173, 0.2331, 0.1819], ["O", 0.125, 0.2155, 0.0978], ["O", 0.6509, 0.0984, 0.7821], ["Hf", 0.133, 0.2842, 0.7159], ["O", 0.1441, 0.4318, 0.8064], ["O", 0.3699, 0.2557, 0.1257], ["O", 0.4623, 0.2206, 0.6024], ["O", 0.287, 0.4242, 0.9786], ["O", 0.2209, 0.0154, 0.0675], ["Hf", 0.676, 0.4511, 0.7461], ["Hf", 0.261, 0.6228, 0.5526], ["Hf", 0.7857, 0.1019, 0.4332], ["O", 0.4866, 0.496, 0.1666], ["Hf", 0.1369, 0.8766, 0.3738], ["O", 0.43, 0.663, 0.5269], ["O", 0.3131, 0.2849, 0.772], ["O", 0.8184, 0.2453, 0.9361], ["O", 0.7719, 0.5419, 0.0758], ["Hf", 0.6207, 0.6305, 0.5133], ["O", 0.4025, 0.6264, 0.8453], ["Hf", 0.1711, 0.9496, 0.6589], ["Hf", 0.0731, 0.0681, 0.9614], ["Hf", 0.9296, 0.8485, 0.8465], ["O", 0.4551, 0.9677, 0.0693], ["O", 0.094, 0.219, 0.8781], ["O", 0.6649, 0.0576, 0.0309], ["O", 0.749, 0.5096, 0.5997], ["Hf", 0.4242, 0.8439, 0.5494], ["Ga", 0.3281, 0.9768, 0.9366], ["O", 0.5549, 0.2719, 0.9379], ["Hf", 0.4845, 0.2187, 0.7827], ["Hf", 0.8848, 0.8577, 0.5522], ["O", 0.7262, 0.294, 0.6797], ["Ga", 0.8596, 0.4018, 0.9974], ["O", 0.2099, 0.4411, 0.21], ["O", 0.7997, 0.9306, 0.3946], ["O", 0.5806, 0.785, 0.6157], ["Hf", 0.173, 0.8222, 0.0917], ["O", 0.9987, 0.7652, 0.4326], ["O", 0.1268, 0.3161, 0.5383], ["O", 0.3016, 0.818, 0.952], ["Hf", 0.6443, 0.9376, 0.7041], ["Ga", 0.2854, 0.7396, 0.8139], ["O", 0.6936, 0.468, 0.2861], ["O", 0.5599, 0.8645, 0.8585], ["Ga", 0.353, 0.4197, 0.1269], ["O", 0.1706, 0.6563, 0.0676], ["O", 0.7985, 0.8378, 0.7146], ["O", 0.4342, 0.2854, 0.3962], ["O", 0.8045, 0.4698, 0.8639], ["Hf", 0.6285, 0.5953, 0.1851], ["Ga", 0.4384, 0.3695, 0.5441], ["Hf", 0.778, 0.1704, 0.102], ["Ga", 0.5345, 0.7059, 0.8736], ["Ga", 0.1423, 0.3418, 0.9708], ["Hf", 0.1289, 0.4001, 0.3784], ["O", 0.9322, 0.186, 0.4941], ["O", 0.5584, 0.4566, 0.4805], ["O", 0.7928, 0.7172, 0.2337], ["O", 0.9359, 0.6802, 0.8777], ["Ga", 0.4378, 0.9221, 0.2398], ["O", 0.5034, 0.4084, 0.7555], ["O", 0.2712, 0.0294, 0.4959], ["Hf", 0.8213, 0.1669, 0.7798], ["O", 0.2795, 0.8602, 0.2431], ["O", 0.0437, 0.9691, 0.5017], ["O", 0.0281, 0.8504, 0.6903], ["O", 0.7677, 0.3102, 0.4155], ["O", 0.9382, 0.0871, 0.0788], ["Ga", 0.1009, 0.5338, 0.1284], ["O", 0.9545, 0.4523, 0.4492], ["O", 0.655, 0.6241, 0.8045], ["O", 0.9279, 0.0372, 0.8399], ["O", 0.7856, 0.0213, 0.6009], ["Hf", 0.3182, 0.4681, 0.7966], ["O", 0.5979, 0.6993, 0.0294], ["O", 0.0208, 0.4372, 0.0234], ["Hf", 0.5993, 0.3198, 0.3415], ["O", 0.603, 0.8717, 0.2113], ["O", 0.3213, 0.4609, 0.6091], ["O", 0.1042, 0.0561, 0.297], ["O", 0.8378, 0.1281, 0.2658], ["O", 0.7811, 0.8305, 0.9611], ["O", 0.9457, 0.2832, 0.7056]]}, "run_times": ["r²SCAN and HSE06 on the channel's crystal in our DFT code (8 atoms): 120 s on 16 vCPUs (Intel Xeon).", "melt, quench and vibrations of the glass with PET-MAD, 6 runs (114 atoms): 1,248 to 3,515 s each on 4 vCPUs (AMD EPYC, Intel Xeon).", "r²SCAN relaxation of the glass in our DFT code, 6 runs (114 atoms): 141 to 385 s each on 16 vCPUs (AMD EPYC).", "levels of the glass in our DFT code, once with HSE06 and twice with dielectric-dependent PBE0, 6 runs (114 atoms): 635 to 1,113 s each on 16 vCPUs (AMD EPYC, Intel Xeon).", "melt and quench of the insulator on the channel with PET-MAD, 10 runs (218 atoms): 560 to 1,276 s each on 16 vCPUs (AMD EPYC, Intel Xeon).", "r²SCAN relaxation of the stack in our DFT code, 10 runs (218 atoms): 152 to 430 s each on 16 vCPUs (AMD EPYC, Intel Xeon)."]}